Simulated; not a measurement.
{"series": "Capture at the (+1/0) level of defects on a site of O in β-Ga₂O₃", "what_changes": "the atom that is put in", "about": "These values are gathered from the members' own records, and the series may have further members that aren't given here. A pair of members is compared in the methods that have both. The methods disagree on it if two put it in opposite orders, each by more than any stated margin, and it's otherwise too close to tell if one is within that margin. Signs are counted likewise. A percentage is null where the mean size is within the margin. Agreement between methods doesn't show that they're right.", "quantities": [{"quantity": "the level above the valence band, in eV", "methods_and_checks": ["DFT, in supercells of 120 to 224 sites, with the screened hybrid HSE06, r²SCAN with 1/ε∞ of exact exchange (DD-r²SCAN), the middle-range hybrid HISS and plain r²SCAN. Each has its own band edges and its own curves, along the line between the two charges' minima. A small v is a vacancy. HSE06's levels passed their lab check, missing 55 measured ones, mostly in Si, Ge and GaN, by 0.13 eV on average (10% of the gap), while HISS's and r²SCAN's failed it. HSE06's differences within a host missed by 0.14 eV, nearly their own mean size, its only three in oxides were about 0.4 eV too shallow, and no gate oxide or silicon nitride was checked."], "members": [{"member": "C_O", "note": "It lies on site 3 of O's 3 kinds (3 Ga at a mean 1.87 Å in the crystal). +1 is never the stable charge.", "HSE06": 1.9, "DD-r²SCAN": 2.69, "HISS": 2.56, "r²SCAN": 1.11}, {"member": "N_O", "note": "It lies on site 3 of O's 3 kinds (3 Ga at a mean 1.87 Å in the crystal). Its own record has further notes.", "HSE06": 1.61, "DD-r²SCAN": 2.01, "HISS": 2.1, "r²SCAN": 0.54}, {"member": "S_O", "note": "It lies on site 1 of O's 3 kinds (3 Ga at a mean 1.91 Å in the crystal). +1 is never the stable charge.", "HSE06": 1.05, "DD-r²SCAN": 1.73, "HISS": 1.61, "r²SCAN": 0.38}, {"member": "Se_O", "note": "It lies on site 1 of O's 3 kinds (3 Ga at a mean 1.91 Å in the crystal). +1 is never the stable charge.", "HSE06": 1.44, "DD-r²SCAN": 2.09, "HISS": 1.99, "r²SCAN": 0.72}, {"member": "Te_O", "note": "It lies on site 1 of O's 3 kinds (3 Ga at a mean 1.91 Å in the crystal). +1 is never the stable charge.", "HSE06": 2.09, "DD-r²SCAN": 2.76, "HISS": 2.63, "r²SCAN": 1.37}], "agreement": {"margin": 0.03, "all methods": {"on_each_member's_sign": {"agree": 5, "disagree": 0}, "on_each_pair's_order": {"agree": 9}}, "DD-r²SCAN against HSE06": {"on_each_member's_sign": {"agree": 5, "disagree": 0}, "on_each_pair's_order": {"agree": 9}, "mean_difference": 0.638, "mean_absolute_difference_as_percent_of_the_mean_size": 39.4, "mean_absolute_difference_in_changes_between_members_as_percent_of_their_mean_size": 31.9}, "HISS against HSE06": {"on_each_member's_sign": {"agree": 5, "disagree": 0}, "on_each_pair's_order": {"agree": 10, "disagree": 0}, "mean_difference": 0.56, "mean_absolute_difference_as_percent_of_the_mean_size": 34.6, "mean_absolute_difference_in_changes_between_members_as_percent_of_their_mean_size": 14.2}, "r²SCAN against HSE06": {"on_each_member's_sign": {"agree": 5, "disagree": 0}, "on_each_pair's_order": {"agree": 9}, "mean_difference": -0.794, "mean_absolute_difference_as_percent_of_the_mean_size": 49.1, "mean_absolute_difference_in_changes_between_members_as_percent_of_their_mean_size": 34.3}}}, {"quantity": "the mean of the two charges' relaxation energies, in eV", "methods_and_checks": ["DFT, in supercells of 120 to 224 sites, with the screened hybrid HSE06, r²SCAN with 1/ε∞ of exact exchange (DD-r²SCAN), the middle-range hybrid HISS and plain r²SCAN. Each has its own band edges and its own curves, along the line between the two charges' minima. A small v is a vacancy. These missed their lab check: 20 in HSE06, mostly in GaN, were too large by 0.17 eV on average (53% of their mean), as an offset and not a factor, though changes within a host were good to 28%."], "members": [{"member": "C_O", "note": "It lies on site 3 of O's 3 kinds (3 Ga at a mean 1.87 Å in the crystal). +1 is never the stable charge.", "HSE06": 1.36, "HISS": 1.57, "r²SCAN": 1.22}, {"member": "N_O", "note": "It lies on site 3 of O's 3 kinds (3 Ga at a mean 1.87 Å in the crystal). Its own record has further notes. HSE06's, DD-r²SCAN's, HISS's and r²SCAN's rest on an extended curve.", "HSE06": 3.17, "DD-r²SCAN": 3.41, "HISS": 3.73, "r²SCAN": 2.54}, {"member": "S_O", "note": "It lies on site 1 of O's 3 kinds (3 Ga at a mean 1.91 Å in the crystal). +1 is never the stable charge. r²SCAN's rests on an extended curve.", "HSE06": 1.03, "DD-r²SCAN": 1.05, "HISS": 1.1, "r²SCAN": 0.75}, {"member": "Se_O", "note": "It lies on site 1 of O's 3 kinds (3 Ga at a mean 1.91 Å in the crystal). +1 is never the stable charge.", "HSE06": 1.03, "DD-r²SCAN": 1.05, "HISS": 1.09, "r²SCAN": 0.84}, {"member": "Te_O", "note": "It lies on site 1 of O's 3 kinds (3 Ga at a mean 1.91 Å in the crystal). +1 is never the stable charge.", "HSE06": 1.01, "DD-r²SCAN": 1.06, "HISS": 1.08, "r²SCAN": 0.93}]}, {"quantity": "the classical barrier to capturing an electron, in eV, where the level is in the gap and the curves give one under 2.5", "methods_and_checks": ["DFT, in supercells of 120 to 224 sites, with the screened hybrid HSE06, r²SCAN with 1/ε∞ of exact exchange (DD-r²SCAN), the middle-range hybrid HISS and plain r²SCAN. Each has its own band edges and its own curves, along the line between the two charges' minima. A small v is a vacancy. These missed their lab check: half of 16 in HSE06 were 0.12 to 2.3 eV where the measured activation energy is under 0.09, so a high one doesn't show that the real capture is slow."], "members": [{"member": "C_O", "note": "It lies on site 3 of O's 3 kinds (3 Ga at a mean 1.87 Å in the crystal). +1 is never the stable charge.", "r²SCAN": 0.05}, {"member": "N_O", "note": "It lies on site 3 of O's 3 kinds (3 Ga at a mean 1.87 Å in the crystal). Its own record has further notes. HSE06's is 0.1 to 0.2, by where the extension begins. DD-r²SCAN's, HISS's and r²SCAN's rest on an extended curve.", "DD-r²SCAN": 0.07}, {"member": "S_O", "note": "It lies on site 1 of O's 3 kinds (3 Ga at a mean 1.91 Å in the crystal). +1 is never the stable charge."}, {"member": "Se_O", "note": "It lies on site 1 of O's 3 kinds (3 Ga at a mean 1.91 Å in the crystal). +1 is never the stable charge."}, {"member": "Te_O", "note": "It lies on site 1 of O's 3 kinds (3 Ga at a mean 1.91 Å in the crystal). +1 is never the stable charge."}]}, {"quantity": "the classical barrier to capturing a hole, in eV, where the level is in the gap and the curves give one under 2.5", "methods_and_checks": ["DFT, in supercells of 120 to 224 sites, with the screened hybrid HSE06, r²SCAN with 1/ε∞ of exact exchange (DD-r²SCAN), the middle-range hybrid HISS and plain r²SCAN. Each has its own band edges and its own curves, along the line between the two charges' minima. A small v is a vacancy. These missed their lab check: half of 16 in HSE06 were 0.12 to 2.3 eV where the measured activation energy is under 0.09, so a high one doesn't show that the real capture is slow."], "members": [{"member": "C_O", "note": "It lies on site 3 of O's 3 kinds (3 Ga at a mean 1.87 Å in the crystal). +1 is never the stable charge. HSE06's, DD-r²SCAN's and HISS's rest on an extended curve.", "r²SCAN": 0.0}, {"member": "N_O", "note": "It lies on site 3 of O's 3 kinds (3 Ga at a mean 1.87 Å in the crystal). Its own record has further notes.", "DD-r²SCAN": 0.05}, {"member": "S_O", "note": "It lies on site 1 of O's 3 kinds (3 Ga at a mean 1.91 Å in the crystal). +1 is never the stable charge. r²SCAN's rests on an extended curve.", "HSE06": 0.01, "HISS": 0.09, "r²SCAN": 0.04}, {"member": "Se_O", "note": "It lies on site 1 of O's 3 kinds (3 Ga at a mean 1.91 Å in the crystal). +1 is never the stable charge. HSE06's and DD-r²SCAN's rest on an extended curve.", "HSE06": 0.09, "r²SCAN": 0.0}, {"member": "Te_O", "note": "It lies on site 1 of O's 3 kinds (3 Ga at a mean 1.91 Å in the crystal). +1 is never the stable charge. HSE06's, DD-r²SCAN's and HISS's rest on an extended curve.", "r²SCAN": 0.09}]}]}